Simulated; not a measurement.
{"formula": "Ag2SeF6", "space_group": "C2/m", "property": "infrared spectrum", "method": {"name": "r²SCAN, from the harmonic vibrations at Γ and the Born charges", "program": "dft", "known_error": "In our tests of r²SCAN on 200 measured infrared and Raman lines of 41 crystals, half of the frequencies were within 1.6% and nine in ten within 7%, soft ones worst, but no intensity was compared with a measurement."}, "notes": ["By symmetry, the optical modes are 7Ag + 5Bg, seen in Raman spectra alone; and 5Au + 7Bu, seen in infrared spectra alone.", "Only a few kinds of bond are examined in naming a mode's motion, so it may also stretch others.", "The lines are at their harmonic, transverse frequencies, and a negative one is imaginary. Stability away from Γ wasn't calculated. Intensities are areas, averaged over directions and for a mole of the formula as it's written. A relative one has the largest as 100, and is null where symmetry forbids the line. Brackets give the direction of the field that is absorbed. Only the main shares of the kinetic energy are given.", "The remaining notes are on the crystal's structure and ground state.", "r²SCAN puts Cu's and Ag's filled d levels too high, so such a compound's gap is typically 1 to 2 eV too narrow, and can close."], "caution": "Some of these results are doubtful; see the notes after them.", "values": {"infrared_active_lines": 12, "strongest_line_cm-1": null, "as_calculated_for_the_unstable_structure": {"strongest_line_cm-1": 331, "its_intensity_km_per_mol": 921, "total_intensity_km_per_mol": 3752, "highest_polar_longitudinal_frequency_cm-1": 496, "lines": [{"frequency_cm-1": -169, "symmetry": "Au (∥ b)", "relative_intensity": 24, "raman_active": false, "kinetic_energy": "F 98%", "motion": "bends SeF₆ groups"}, {"frequency_cm-1": -112, "symmetry": "Bu (⊥ b)", "relative_intensity": 47, "raman_active": false, "kinetic_energy": "F 92%"}, {"frequency_cm-1": -19, "symmetry": "Bg", "relative_intensity": null, "raman_active": true, "kinetic_energy": "F 97%", "motion": "turns SeF₆ groups"}, {"frequency_cm-1": 47, "symmetry": "Bu (⊥ b)", "relative_intensity": 41, "raman_active": false, "kinetic_energy": "F 74%, Ag 17%"}, {"frequency_cm-1": 58, "symmetry": "Ag", "relative_intensity": null, "raman_active": true, "kinetic_energy": "Ag 78%, F 22%"}, {"frequency_cm-1": 78, "symmetry": "Bu (⊥ b)", "relative_intensity": 1, "raman_active": false, "kinetic_energy": "F 56%, Ag 36%"}, {"frequency_cm-1": 95, "symmetry": "Bg", "relative_intensity": null, "raman_active": true, "kinetic_energy": "F 51%, Ag 49%"}, {"frequency_cm-1": 110, "symmetry": "Ag", "relative_intensity": null, "raman_active": true, "kinetic_energy": "Ag 94%"}, {"frequency_cm-1": 115, "symmetry": "Au (∥ b)", "relative_intensity": 5, "raman_active": false, "kinetic_energy": "F 53%, Ag 34%"}, {"frequency_cm-1": 117, "symmetry": "Bg", "relative_intensity": null, "raman_active": true, "kinetic_energy": "F 52%, Ag 48%"}, {"frequency_cm-1": 129, "symmetry": "Ag", "relative_intensity": null, "raman_active": true, "kinetic_energy": "F 74%, Ag 26%", "motion": "turns SeF₆ groups"}, {"frequency_cm-1": 150, "symmetry": "Au (∥ b)", "relative_intensity": 1, "raman_active": false, "kinetic_energy": "F 96%", "motion": "bends SeF₆ groups"}, {"frequency_cm-1": 182, "symmetry": "Bu (⊥ b)", "relative_intensity": 0, "raman_active": false, "kinetic_energy": "F 55%, Ag 34%"}, {"frequency_cm-1": 189, "symmetry": "Au (∥ b)", "relative_intensity": 0, "raman_active": false, "kinetic_energy": "F 74%, Se 17%", "motion": "bends SeF₆ groups"}, {"frequency_cm-1": 210, "symmetry": "Bg", "relative_intensity": null, "raman_active": true, "kinetic_energy": "F 100%", "motion": "bends SeF₆ groups"}, {"frequency_cm-1": 227, "symmetry": "Ag", "relative_intensity": null, "raman_active": true, "kinetic_energy": "F 99%", "motion": "bends SeF₆ groups"}, {"frequency_cm-1": 245, "symmetry": "Ag", "relative_intensity": null, "raman_active": true, "kinetic_energy": "F 99%", "motion": "bends SeF₆ groups"}, {"frequency_cm-1": 256, "symmetry": "Bu (⊥ b)", "relative_intensity": 0, "raman_active": false, "kinetic_energy": "F 91%", "motion": "bends SeF₆ groups"}, {"frequency_cm-1": 323, "symmetry": "Bu (⊥ b)", "relative_intensity": 94, "raman_active": false, "kinetic_energy": "Se 64%, F 35%", "motion": "stretches Se–F antisymmetrically"}, {"frequency_cm-1": 331, "symmetry": "Bu (⊥ b)", "relative_intensity": 100, "raman_active": false, "kinetic_energy": "Se 59%, F 41%", "motion": "stretches Se–F antisymmetrically"}, {"frequency_cm-1": 344, "symmetry": "Au (∥ b)", "relative_intensity": 93, "raman_active": false, "kinetic_energy": "F 51%, Se 49%", "motion": "stretches Se–F antisymmetrically"}, {"frequency_cm-1": 380, "symmetry": "Ag", "relative_intensity": null, "raman_active": true, "kinetic_energy": "F 100%", "motion": "stretches Se–F antisymmetrically"}, {"frequency_cm-1": 384, "symmetry": "Bg", "relative_intensity": null, "raman_active": true, "kinetic_energy": "F 100%", "motion": "stretches Se–F antisymmetrically"}, {"frequency_cm-1": 518, "symmetry": "Ag", "relative_intensity": null, "raman_active": true, "kinetic_energy": "F 100%", "motion": "stretches Se–F symmetrically"}]}}, "structure": {"cell": {"a": 6.747, "b": 7.323, "c": 5.803, "beta": 113.77}, "sites": [["Ag", "4i", 0.3525, 0, 0.6293], ["Se", "2a", 0, 0, 0], ["F", "4i", 0.2938, 0, 0.0199], ["F", "8j", 0.0867, 0.1786, 0.2724]], "relaxed_in": "r²SCAN", "starting_structure": "a calculated one from the Alexandria database"}, "ground_state": {"method": "r²SCAN", "program": "dft", "energy_above_hull_meV_per_atom": 56, "magnetic_order": "none"}, "notes_on_the_results": {"notes": ["The second strongest line, at 323 cm⁻¹, is 94% as strong as the strongest, so a small error could make them change places. No line or strength counts as a value, since the structure is unstable.", "The Born charges, as means over directions and each element's atoms, are 1.44 for Ag, 5.05 for Se and −1.32 for F. A line's dipole needn't follow from the mean Born charges, since their principal values run from 1.14 to 1.67 for Ag and from −2.85 to −0.38 for F.", "An imaginary frequency means that in r²SCAN the crystal would distort along that vibration. Moving the atoms along the vibration at 169i cm⁻¹ would lower the space group to C2."]}, "run_times": {"this_property": ["r²SCAN DFPT Γ-point phonons, permittivity and Born charges with their ground state (9 atoms, 100 k-points, further k-points of its own for the field's response): 27 s on 16 vCPUs (Intel Xeon)."]}}